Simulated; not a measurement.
{"formula": "Sr8Cr3RuO16", "space_group": "I422", "property": "magnetic ordering temperature, exchange couplings and magnons", "method": {"name": "r²SCAN linear response, with a classical Monte Carlo", "program": "The DFT code and UppASD 6.0.2", "known_error": "On insulators it came within a fifth of the measured ordering temperature for 10 of 16 in our first test, but within a quarter for only 3 of 11 in a second, where it gave 0.5 to 5 times the measured one."}, "notes": ["The spins are turned slightly, with all the electrons free to relax, and the energy is mapped on E = −Σ J e·e over pairs of unit vectors, so a positive J favours parallel spins.", "The response is on a k-mesh of 72 points, with 292 empty bands and a smearing of 0.05 eV.", "Moments on 4d and 5d elements, here Ru, often shrink when they're turned far, which this model leaves out. Of the insulators on which we first tested this response against measurement, only one had such spins.", "The response leaves out the U with which the crystal was relaxed.", "The Curie–Weiss temperature is much rougher than an ordering temperature, and can have the wrong sign where couplings compete.", "A coupling's neighbours are the number of such pairs that an atom of its first site has, on average.", "For Cr, Mn, Fe and Ni, r²SCAN's couplings are about 1.1 to 1.7 times too strong (judging by Alaei et al., arXiv:2504.15764). Classical spins order too low, which partly hides that in the temperature.", "An element's sites are numbered as they come in the structure.", "The remaining notes are on the crystal's structure and ground state.", "r²SCAN+U can choose the wrong magnetic order, or give one to a crystal that really has none.", "With a U, an order of the d orbitals can distort a crystal far more than it really does."], "caution": "Some of these results are doubtful; see the notes after them.", "values": {"curie_temperature_K": 337, "mean_field_temperature_K": 787, "curie_weiss_temperature_K": -543, "model_keeps_the_order": true, "magnon_bandwidth_meV": 166, "mean_spins_with_what_they_induce_μB": {"Cr1": 2.59, "Cr2": 1.97, "Ru": 2.58}, "chief_couplings": [{"pair": "Cr1–Ru", "distance_Å": 3.84, "neighbours": 4, "spins": "opposed", "J_meV": -51.0}, {"pair": "Cr2–Cr2", "distance_Å": 3.84, "neighbours": 4, "spins": "opposed", "J_meV": -5.9}, {"pair": "Cr1–Cr1", "distance_Å": 5.43, "neighbours": 4, "spins": "parallel", "J_meV": -1.9}, {"pair": "Cr2–Ru", "distance_Å": 6.83, "neighbours": 4, "spins": "half opposed", "J_meV": -0.04}]}, "structure": {"cell": {"a": 5.433, "c": 25.07}, "sites": [["Sr", "4e", 0, 0, 0.1787], ["Sr", "4e", 0, 0, 0.3199], ["Sr", "8f", 0, 0.5, 0.0738], ["Cr", "2a", 0, 0, 0], ["Cr", "4d", 0, 0.5, 0.25], ["Ru", "2b", 0, 0, 0.5], ["O", "4e", 0, 0, 0.0807], ["O", "4e", 0, 0, 0.4197], ["O", "8f", 0, 0.5, 0.173], ["O", "8g", 0.2507, 0.2507, 0], ["O", "8j", 0.2444, 0.7444, 0.25]], "relaxed_in": "r²SCAN+U (U = 1 eV on Cr)", "starting_structure": "a guess, made by putting other elements into another crystal's structure, and relaxing or resizing it with learned potentials"}, "ground_state": {"method": "r²SCAN+U", "program": "dft", "energy_above_hull_meV_per_atom": 0, "magnetic_order": "ferrimagnetic"}, "notes_on_the_results": {"notes": ["In this calculation it is an insulator, with a gap of 0.35 eV. That is judged on a k-mesh, between whose points so narrow a gap may close. The moment on O4 (0.13 μB) counts as induced, and not as a spin.", "All of one atom's couplings add up to: Cr1 +204, Cr2 +23.7, Ru +203 meV. In such a sum each counts as positive where it favours this order. The model fades them out between 7 and 14 Å, and each sum is of the faded ones, though the chief couplings are given whole. In the model, parallel spins lie 115 meV per spin above this order, with the structure held.", "This order isn't quite stable in the model, but cooling it in UppASD finds nothing that is lower by a thousandth of its energy.", "In one direction its order has next to no stiffness, since its layers or chains are hardly coupled or since couplings cancel, and a lone layer or chain of such spins never quite orders. So the Monte Carlo's figure is only an estimate: the temperature at which the order spreads across the finite sample that was simulated, or across one of its layers. Whether and where the real crystal orders would depend on its anisotropy and on quantum fluctuations, which are left out.", "The magnons are from linear spin-wave theory without anisotropy, and the lowest branch's long waves travel at up to 12 km/s. Another branch, with little or no gap, reaches 66 km/s, by the same theory in our own scripts. The second is taken as the magnons' speed.", "With the same couplings, quantum spins that all had one S would have mean-field and Curie–Weiss temperatures (S + 1)/S times as large as these classical ones. But the model's moments differ in size, and if the real spins do too, no such factor holds.", "The remaining notes are on the crystal's structure and ground state.", "The crystal's structure is within 0.1 Å of space group I4/mmm.", "The crystal's relaxation began in space group I4/mmm with 28 atoms in the primitive cell, and didn't keep that symmetry.", "The crystal has moments on Ru, which has no U, and in our tests on such compounds the gap in r²SCAN+U was typically a third of HSE06's.", "The ground state leaves out spin–orbit coupling, which is strong on Ru, and can change or remove the moments, and with them the order and any gap."]}, "run_times": {"this_property": ["r²SCAN single point (28 atoms, 48 k-points, spin-polarised, light settings): 85 s on 16 vCPUs (AMD EPYC).", "r²SCAN single point with exchange couplings (28 atoms, 72 k-points, spin-polarised): 16 min on 16 vCPUs (AMD EPYC).", "UppASD, classical Heisenberg Monte Carlo temperature scan with the model's ground state and spin waves (4 spins and 252 couplings per cell, supercells of some thousands of spins): 58 s on 16 vCPUs (AMD EPYC).", "Together these used 4.8 vCPU-hours."]}}